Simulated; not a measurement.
{"formula": "NiGeF6", "space_group": "R-3", "property": "orbital make-up of the electronic states", "method": {"name": "r²SCAN+U (U = 2.4 eV on Ni), with Löwdin's projections of the states", "program": "our DFT code", "known_error": "In our tests on eleven compounds of Cr to Ni, VASP's U, which acts on other orbitals than our DFT code's, gave the d states 1 to 9 points more of the valence edge, in one made the lowest empty state another band's, and moved the d states' centre up by up to 0.4 eV and the anion's p down by up to 0.6 in the five where those were compared, while another choice of orbitals often changes a share by 10 to 60% of itself."}, "notes": ["Our DFT code projects the states on free atoms' orbitals, made orthogonal by Löwdin's method, and our own script averages over energy, so counts and shares are approximate.", "A shell's centre is the mean energy of the middle 80% of its filled states, over all its element's atoms, and its marks are the means around their 10% and 90% points. Its count includes its share of the bonds, so a formally empty shell has one too.", "What a shell has below the lowest energy that is counted, as in the 2s bands of N, O and F, is left out, so its count can be short.", "Energies are from the valence-band top, and states are counted down to −12 eV, or −17 for Ge 4s. A shell may have gaps between its marks, so its centre is a mean and needn't be a level. Weight in a distant band can pull a mark far out, and the centre too.", "The U lowers the filled states of the shell that it acts on and raises the empty ones, so these figures depend on its size.", "The shares of the highest filled and the lowest empty state are means over any states that are degenerate with them. Those within 0.3 eV can differ, since a flatter band nearby can outweigh that state.", "The rest of the states lies in shells that aren't named, such as most elements' outer s, or in no orbital, as between the atoms. Most metals' empty p shells aren't projected on, so their neighbours' counts and shares take in part of that weight.", "The remaining notes are on the crystal's structure and ground state.", "In our tests on five chlorides and bromides, the gap in r²SCAN with a U was up to 1.5 eV too narrow. We have tested no fluoride, whose gap may be several eV too narrow.", "r²SCAN+U can choose the wrong magnetic order, or give one to a crystal that really has none."], "structure": {"cell": {"a": 4.914, "c": 13.203}, "sites": [["Ni", "3a", 0, 0, 0], ["Ge", "3b", 0, 0, 0.5], ["F", "18f", 0.0212, 0.382, 0.2454]], "relaxed_in": "r²SCAN+U (U = 2.4 eV on Ni)", "starting_structure": "a calculated one, made by putting other elements into a structure from the Materials Project or the Crystallography Open Database and relaxing it with the learned potential PET-OMat"}, "values": {"filled_shells": {"Ni 3d": {"electrons_per_atom": 8.1, "centre_eV": -1.35, "lower_mark_eV": -4.3, "upper_mark_eV": -0.1}, "Ge 4s": {"electrons_per_atom": 0.5, "centre_eV": -7.88, "lower_mark_eV": -8.0, "upper_mark_eV": -6.5}, "Ge 4p": {"electrons_per_atom": 0.7, "centre_eV": -4.96, "lower_mark_eV": -5.7, "upper_mark_eV": -2.6}, "F 2p": {"electrons_per_atom": 5.6, "centre_eV": -2.81, "lower_mark_eV": -5.6, "upper_mark_eV": -1.2}}, "shares_within_0.3_eV_of_the_valence_band_top_percent": {"Ni 3d": 76, "F 2p": 24}, "shares_within_0.3_eV_of_the_conduction_band_bottom_percent": {"Ni 3d": 86, "F 2p": 7, "Ge 4s": 3, "Ge 4p": 1, "the rest": 3}, "shares_of_the_highest_filled_state_percent": {"Ni 3d": 69, "F 2p": 31}, "shares_of_the_lowest_empty_state_percent": {"Ni 3d": 82, "Ge 4s": 7, "F 2p": 7, "the rest": 4}}, "ground_state": {"method": "r²SCAN+U", "program": "our DFT code", "energy_above_hull_meV_per_atom": 0, "magnetic_order": "antiferromagnetic"}, "run_times": {"this_property": ["Our DFT code, r²SCAN+U single point with density of states (16 atoms, 6×6×6 k-mesh, 13×13×13 k-mesh for the density of states, spin-polarised): 38 s on 16 vCPUs (AMD EPYC)."]}}